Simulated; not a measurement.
{"formula": "ScMgRhIn3", "space_group": "Pmma", "property": "orbital make-up of the electronic states", "method": {"name": "r²SCAN, with Löwdin's projections of the states", "program": "our DFT code", "known_error": "In our tests on 61 crystals, our DFT code and VASP agreed within 0.05 eV on a centre and 1 point on a share nine times in ten, but another choice of orbitals often changes a share by 10 to 60% of itself, and typically moves a centre by 0.1 eV, or by 0.3 for an early metal's d and 0.7 for a metal's p."}, "notes": ["Our DFT code projects the states on free atoms' orbitals, made orthogonal by Löwdin's method, and our own script averages over energy, so counts and shares are approximate.", "A shell's centre is the mean energy of the middle 80% of its filled states, over all its element's atoms, and its marks are the means around their 10% and 90% points. Its count includes its share of the bonds, so a formally empty shell has one too.", "Energies are from the Fermi level, and states are counted down to −12 eV, or −17 for Sc 3d, In 5s and In 5p. A shell may have gaps between its marks, so its centre is a mean and needn't be a level. Weight in a distant band can pull a mark far out, and the centre too.", "Densities of states are of both spins, and are converged to about 5%, except beside narrow peaks and in dips. Those at the Fermi level are averaged over about 0.1 eV, so beside a steep edge they take in its tail.", "The rest of the states lies in shells that aren't named, such as most elements' outer s, or in no orbital, as between the atoms. Most metals' empty p shells aren't projected on, so their neighbours' counts and shares take in part of that weight.", "The d shell of Sc is wide enough to take in part of the neighbours' states, so its weight in the filled states and at the Fermi level can be too high.", "These states are calculated without spin–orbit coupling, which would split In 5p."], "values": {"filled_shells": {"Sc 3d": {"electrons_per_atom": 1.8, "centre_eV": -1.82, "lower_mark_eV": -5.0, "upper_mark_eV": -0.3}, "Rh 4d": {"electrons_per_atom": 8.6, "centre_eV": -2.52, "lower_mark_eV": -3.9, "upper_mark_eV": -1.2}, "In 5s": {"electrons_per_atom": 1.2, "centre_eV": -6.09, "lower_mark_eV": -8.5, "upper_mark_eV": -2.5}, "In 5p": {"electrons_per_atom": 2.4, "centre_eV": -3.03, "lower_mark_eV": -6.8, "upper_mark_eV": -0.7}}, "states_at_the_fermi_level_per_eV_per_atom": 0.28, "mean_states_per_eV_per_atom_in_ranges_from_the_fermi_level": {"−1.5 to 0 eV": 0.53, "−0.3 to 0 eV": 0.31, "0 to 0.3 eV": 0.24, "0 to 1.5 eV": 0.63}, "shares_at_the_fermi_level_percent": {"Sc 3d": 39, "In 5p": 38, "Rh 4d": 13, "In 5s": 4, "the rest": 6}, "states_at_the_fermi_level_per_eV_per_atom_of_its_element": {"Sc 3d": 0.65, "Rh 4d": 0.21, "In 5s": 0.02, "In 5p": 0.21}}, "structure": {"cell": {"a": 8.697, "b": 3.881, "c": 7.338}, "sites": [["Sc", "2e", 0.25, 0, 0.4171], ["Mg", "2a", 0, 0, 0], ["Rh", "2e", 0.25, 0, 0.7978], ["In", "2f", 0.25, 0.5, 0.0771], ["In", "4j", 0.0499, 0.5, 0.6855]], "relaxed_in": "r²SCAN", "starting_structure": "a calculated one, made by putting other elements into a structure from the Materials Project or the Crystallography Open Database and relaxing it with the learned potential PET-OMat"}, "ground_state": {"method": "r²SCAN", "program": "our DFT code", "energy_above_hull_meV_per_atom": 29, "magnetic_order": "none"}, "notes_on_the_results": {"notes": ["Within 1.5 eV of the Fermi level the density of states, per eV and atom and averaged over about 0.1 eV, is highest (1.04) at +1.15 eV. Within 1.5 eV of the Fermi level it is lowest (0.23) at +0.25 eV."]}, "run_times": {"this_property": ["Our DFT code, r²SCAN single point with density of states (12 atoms, 180 k-points, 1,224-point k-mesh for the density of states): 37 s on 16 vCPUs (AMD EPYC)."]}}